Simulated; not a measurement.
{"formula": "Hf2N2Se", "space_group": "P6_3/mmc", "property": "dielectric response", "method": {"name": "r²SCAN perturbation theory, at 0 K", "program": "our DFT code"}, "notes": ["In our tests on crystals that have gaps under 1.5 eV and no Pb or Bi, the electronic permittivity was up to 40% off.", "The indices and the reflectance, at normal incidence, hold well below the gap and above the vibrations, and the polarisability is by Clausius and Mossotti's relation. A single permittivity is a mean over directions, and the single index and the reflectance follow from the mean electronic permittivity. The principal indices are listed lowest first, and the birefringence is their spread.", "Tensors have x along a and y in the plane of a and b, and a Born tensor is that of the atom at its site's listed position, with a row for each direction of the field.", "The listed frequencies are harmonic, at Γ and transverse, with each degenerate set given once. Stability away from Γ wasn't calculated.", "The values leave out spin–orbit coupling."], "caution": "Some of these results are doubtful; see the notes after them.", "values": {"static_permittivity": 21.1, "electronic_permittivity": 8.58, "ionic_permittivity": 12.5, "refractive_index": 2.93, "principal_refractive_indices": [2.89, 2.89, 3.008], "birefringence": 0.118, "reflectance_below_the_gap": 0.241, "electronic_polarisability_Å3_per_formula_unit": 12.8, "static_permittivity_tensor": [[17.7, 0, 0], [0, 17.7, 0], [0, 0, 27.9]], "electronic_permittivity_tensor": [[8.35, 0, 0], [0, 8.35, 0], [0, 0, 9.05]], "born_charges_e": [{"site": "Hf", "mean": 5.0, "tensor": [[4.83, 0, 0], [0, 4.83, 0], [0, 0, 5.34]]}, {"site": "N", "mean": -3.79, "tensor": [[-3.84, 0, 0], [0, -3.84, 0], [0, 0, -3.69]]}, {"site": "Se", "mean": -2.41, "tensor": [[-1.97, 0, 0], [0, -1.97, 0], [0, 0, -3.29]]}], "infrared_active_frequencies_cm-1": [146, 161, 506, 513], "permittivity_that_each_adds": [2.29, 4.74, 3.97, 1.54], "other_optical_frequencies_cm-1": [51, 101, 105, 119, 151, 151, 200, 239, 506, 592, 593, 594, 596, 645], "highest_polar_longitudinal_frequency_cm-1": 665}, "structure": {"cell": {"a": 3.616, "c": 13.185}, "sites": [["Hf", "4f", "1/3", "2/3", 0.0981], ["N", "4f", "1/3", "2/3", 0.5659], ["Se", "2b", 0, 0, 0.25]], "relaxed_in": "r²SCAN", "starting_structure": "a calculated one from the Open Quantum Materials Database"}, "ground_state": {"method": "r²SCAN", "program": "our DFT code", "energy_above_hull_meV_per_atom": 0, "magnetic_order": "none"}, "notes_on_the_results": {"notes": ["The k-mesh may be coarse for the vibrations. It wasn't refined further, since a small error in their forces would change the static permittivity by under 4%.", "Of the 12.5 that the ions add to the mean permittivity, 4.74 comes from the vibration at 161 cm⁻¹ (kinetic energy 78% Se and 20% Hf), 3.97 from that at 506 cm⁻¹ (94% N) and 2.29 from that at 146 cm⁻¹ (83% Se and 17% Hf). The polar vibrations' mean frequency, weighted by what each adds and taken over inverse squares, is 201 cm⁻¹.", "The lowest optical vibration's kinetic energy is 94% Hf, and the highest one's 93% N.", "The structure's symmetry forbids piezoelectricity.", "The remaining notes are on the crystal's structure and ground state.", "An estimate puts this formula's other structure higher. It rests on a stored DFT result in VASP's r²SCAN+rVV10, shifted by a fit to the scale of our DFT code's r²SCAN. Only the shift depends on a structure that a learned potential relaxed.", "At its size, the gap in r²SCAN is typically 20 to 40% too narrow, by our tests, and can be under half the real one."], "on_the_method": {"known_error": "In our tests against measurements, in r²SCAN, electronic permittivities over 5, in transition metals' compounds, were typically 16% too high (12 crystals), and static ones from 20 to 40 were 16% off (20, mostly measured at room temperature)."}}, "run_times": {"this_property": ["Our DFT code, r²SCAN DFPT Γ-point phonons, permittivity and Born charges with their ground state (10 atoms, 128 k-points, further k-points of its own for the field's response): 25 s on 16 vCPUs (AMD EPYC)."]}}